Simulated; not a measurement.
{"formula": "Co3Zn4", "space_group": "I4/mmm", "property": "relaxed structure and formation energy", "method": {"name": "r²SCAN", "program": "dft", "known_error": "On magnetic metals in our tests, it missed measured formation enthalpies by 0.08 eV per atom and volumes by 2% on average. Its competing phases and elements may have used any of our builds. Put on one zero, their energies agreed within 0.13 meV per atom in nine of ten, but about one magnetic run in fifty ended in another state."}, "notes": ["A learned potential took the relaxation's first steps, and DFT finished it. No distortion of lower symmetry was looked for, except any that an order of spins or orbitals brings, so the crystal may be unstable against one.", "The hull is built from a list of measured and predicted phases of these elements, in the same method. Most of those were relaxed by a learned potential and then loosely by DFT, which in a few left the potential's cell as it was.", "In our tests the cohesive energies of 22 transition metals missed by 0.4 eV per atom on average, and a compound carries its elements' errors in proportion.", "The states at the Fermi level are averaged over about 0.1 eV.", "A label such as Co1 counts that element's sites, in the structure's order.", "The formation energy is relative to ferromagnetic fcc Co (lower in r²SCAN than its usual form) and hcp Zn.", "Our list of phases has no other structure of this formula, so none was compared.", "r²SCAN puts the magnetic metals Cr, Fe and Co too low in energy beside many of their compounds, so one that has been made can seem unstable, most of all where that element is among its competing phases. In our tests, the formation energies of CoSb, Co₂P, Zr₂Co, HfCo₂, FeGe, FeSi and Cr₃Si lay about 0.1 to 0.2 eV per atom above measured ones, but those of Pt's alloys with Cr or Fe (CrPt₃, FePt, FePt₃ and Fe₃Pt) lay about as far below.", "r²SCAN can give a metal moments that are too large, or that the real one lacks, and can choose the wrong order."], "values": {"formation_energy_eV_per_atom": 0.004, "energy_above_hull_meV_per_atom": 70, "cohesive_energy_eV_per_atom": 2.86, "band_gap_eV": 0.0, "states_at_fermi_level_per_eV_per_atom": 0.39, "unenhanced_sommerfeld_coefficient_mJ_per_K2_per_mol_of_atoms": 0.92, "density_g_per_cm3": 8.38, "volume_Å3_per_atom": 12.41, "magnetic_order": "ferromagnetic", "kind_of_order_is_decided_in_this_method": true, "net_moment_μB_per_formula_unit": 5.0, "dimensions_of_bonding": 3, "is_polar": false, "nearest_neighbours_Å": {"Co–Co": 2.36, "Co–Zn": 2.55}, "neighbours": {"Co1": "8 Zn at 2.56 Å and 4 Co at 2.68 Å [cuboctahedron]", "Co2": "8 Co (4 at 2.36 and 4 at 2.68 Å) and 4 Zn at 2.55 Å [cuboctahedron]", "Zn1": "4 Co at 2.55 Å and 8 Zn (4 at 2.68 and 4 at 2.69 Å) [cuboctahedron]", "Zn2": "4 Co at 2.56 Å and 8 Zn (4 at 2.68 and 4 at 2.69 Å) [cuboctahedron]"}, "lowest_mixture_of_other_formulas": [{"formula": "Co2Zn3", "space_group": "P4_132", "share_of_atoms": 0.952, "formation_energy_eV_per_atom": -0.069, "structure_is_from": "our own calculations"}, {"formula": "Co", "share_of_atoms": 0.048}], "energy_above_that_mixture_meV_per_atom": 70}, "structure": {"cell": {"a": 2.682, "c": 24.156}, "sites": [["Co", "2a", 0, 0, 0], ["Co", "4e", 0, 0, 0.2792], ["Zn", "4e", 0, 0, 0.1502], ["Zn", "4e", 0, 0, 0.429]], "relaxed_in": "r²SCAN", "before_relaxation": {"source": "a calculated one from the Alexandria database", "space_group": "I4/mmm", "cell": {"a": 2.716, "c": 24.072}, "sites": [["Co", "2a", 0, 0, 0], ["Co", "4e", 0, 0, 0.28], ["Zn", "4e", 0, 0, 0.1499], ["Zn", "4e", 0, 0, 0.4331]]}}, "notes_on_the_results": {"notes": ["The relaxed crystal is itself among the listed phases, one from Alexandria."]}, "run_times": {"relaxation_and_ground_state": ["The learned potential PET-OMat, first guess at the structure, which DFT may not use (7 atoms): 16 s on 4 vCPUs (AMD EPYC).", "r²SCAN single point, 18 runs: from 8 s (7 atoms, 512 k-points, light settings) to 34 s (7 atoms, 1,323 k-points, spin-polarised) on 4 vCPUs (AMD EPYC), summing to 6.0 min.", "r²SCAN single point, 7 runs (spin-polarised, light settings): from 9 s (14 atoms, 256 k-points) to 28 s (28 atoms, 144 k-points) on 16 vCPUs (AMD EPYC), summing to 1.8 min.", "r²SCAN relaxation, 5 runs (spin-polarised): from 10 s (7 atoms, 484 k-points, 6 steps) to 36 s (7 atoms, 1,323 k-points, 12 steps) on 16 vCPUs (AMD EPYC), summing to 1.9 min.", "r²SCAN single point with band energies (7 atoms, 968 k-points, bands at 218 k-points, spin-polarised): 14 s on 16 vCPUs (AMD EPYC).", "Together these used 88 vCPU-minutes."]}}